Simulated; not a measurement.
{"formula": "KTmSnCl6", "space_group": "P312", "property": "Bader charges", "method": {"name": "r²SCAN+rVV10, with Bader's analysis of the density", "program": "our DFT code", "known_error": "In our tests on ten compounds of lanthanides with 4f in the core, our DFT code's charge on the lanthanide was 0.03 to 0.08 e higher than VASP's, and no other element's differed by more."}, "notes": ["A Bader charge is not an oxidation state: in a salt it's usually smaller, and in an alloy it also counts how the atoms share the space.", "Our own script averages the atoms' charges, and gives any maximum of the density on a bond between two like atoms of a non-metal or metalloid to those atoms.", "The values leave out spin–orbit coupling.", "The remaining notes are on the crystal's structure and ground state.", "Tm is calculated as trivalent, with its 4f electrons held in the core, so their moment and levels are left out. Its PAW file is pslibrary's, regenerated with an added f projector that was set by agreement with VASP.", "Tm's empty 4f level may really lie below the conduction band, and narrow the gap.", "The gap in r²SCAN+rVV10 is usually too narrow, unless a real 4f level lies inside it.", "The ground state's values with spin–orbit coupling are our DFT code's without it, plus the changes that VASP finds in r²SCAN, since our DFT code can't add it with our PAW files that hold 4f electrons in the core."], "values": {"mean_charges_e": {"K": 0.88, "Tm": 2.13, "Sn": 1.37, "Cl": -0.73}, "mean_basin_volumes_Å3": {"K": 21.8, "Tm": 13.8, "Sn": 22.4, "Cl": 35.4}}, "structure": {"cell": {"a": 7.118, "c": 6.337}, "sites": [["K", "1a", 0, 0, 0], ["Tm", "1d", "1/3", "2/3", 0.5], ["Sn", "1f", "2/3", "1/3", 0.5], ["Cl", "6l", 0.0248, 0.3771, 0.2655]], "relaxed_in": "r²SCAN+rVV10", "starting_structure": "a calculated one from the Alexandria database"}, "ground_state": {"method": "r²SCAN+rVV10", "program": "our DFT code", "energy_above_hull_meV_per_atom": 35, "magnetic_order_without_4f_moments": "none"}, "notes_on_the_results": {"notes": ["The basins leave out 3% of the cell, where the density is under 0.001 electrons per bohr³."]}, "run_times": {"this_property": ["Our DFT code, r²SCAN+rVV10 single point with Bader charges (9 atoms, 150 k-points): 38 s on 4 vCPUs (Intel Xeon)."]}}